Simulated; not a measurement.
{"film": "amorphous In–Ga–Zn oxide (In:Ga:Zn = 1:1:4)", "defect": "one added H", "series": "Added H atoms in amorphous In–Ga–Zn oxide (In:Ga:Zn = 1:1:4), from site to site", "method": "Plane-wave PAW DFT in our DFT code, at the one k-point (¼, ¼, ¼) and at the film's own fixed lattice. r²SCAN found the structures, with the middle of a smooth cutoff at 330 eV in the searches and then at 540 eV. HSE06, DD-PBE0 and HISS are single points at those structures, at 510 eV. DD-PBE0 has 1/ε∞ = 0.272 of exact exchange, by the film's calculated ε∞, and HISS is a double range-separated hybrid. An even number of electrons was relaxed without spin, and then tested for a lower magnetic state in r²SCAN, but in the hybrids only at saddles with a narrow gap. \"HSE06, relaxed\" is no single point, but has each structure converged again in HSE06. At each charge DFT relaxed starting structures about the site, and for a full shell that stayed there a learned potential proposed more. The lowest form at the site was taken, which needn't be the lowest in the cell. Where hops were searched, it then settled, step by step, into any lower minimum that it reaches with its electrons kept, either over less than 0.2 eV or, if that minimum is no hop away, by a way no higher than its lowest hop. Values are for the settled form unless they say otherwise. H was searched throughout one sphere, of radius 3.5 Å about an O, so its forms lie at different places. At +1 it's a hydroxyl. At −1 it was searched as H⁻ on metal, and separately as a hydroxyl beside two electrons that metals trap within 4.2 Å of the H, and a level takes the lower of those in each method unless it says otherwise. That second search mostly began by drawing two metals together as the O between them made way. It had no learned potential, hops or settling, so how fast its form arises is unknown, and charge 0 wasn't started from it. A formation energy has the Fermi level at the conduction edge, counts O from ½O₂ and H from ½H₂ at rest, and has Kumagai and Oba's correction for a charge's images. A level (q/q′) is the Fermi level at which those charges tie. Levels are counted from the same method's conduction edge in the perfect cell, with its atoms at rest, so a negative one is in the gap and a positive one in the band. That edge is at Γ, from a 2×2×2 mesh. Electrons that spread over more than a quarter of the atoms are the band's, and give no value. Atoms' shares and charges, lengths and harmonic wavenumbers are r²SCAN's. A free energy adds the ideal gas and three modes for each atom that comes or goes, and no other change in the film's vibrations or edges. To see whether the glass itself had relaxed, each full shell's form was undone, with any missing O put back in the best of up to 25 holes. A form one hop away wasn't, and may include such a gain. It's the end of one of the lowest few hops, and others may end lower. In, Ga and Zn count as bonded to O within 2.65, 2.35 and 2.5 Å, and to H within 2.45, 2.2 and 2.25. A bond to O is broken or made if it passes that by 0.15 Å on both sides. Coordinates are in Å from the O, the vacant site, the H or the middle of two H.", "film's_making": "The film is modelled by 6 cubic, periodic and stoichiometric cells of 156 atoms, with no surface and no hydrogen of their own. A learned potential cooled each from a melt, at 10 K/ps from 1,900 to 700 K, at no pressure. 2 more of this film's cells were dropped for beginning to crystallise. r²SCAN relaxed the cells to zero pressure, though a cube keeps a shear stress of about 1 GPa, and aged them: it put a vacancy (neutral, and +2) or a proton at each O, or a hydride beside each metal atom, relaxed, undid that and relaxed again, and kept any form that was over 0.04 eV lower with no O–O or metal–metal bond. A wider search can still find lower ones. A sputtered or ALD film isn't made so, and its structure may differ.", "known_errors": "At 34 sites r²SCAN's search was repeated with twice the effort and another seed. Of their 60 forms, 49 kept their energy within 0.05 eV. Seven came out lower, by up to 0.4 eV (about 30% of r²SCAN's gap), and four higher, by up to 0.75. Forms in five compositions were relaxed again in cells eight times as large, in r²SCAN at the lower cutoff and with no new search. Some bare vacancies then gave their electrons to the band, and fell by 0.4 to 1.5 eV (30% of r²SCAN's gap or more), so the small cell can hold forms that a film wouldn't. They were all three neutral ones whose filled level lay within 0.3 eV of the conduction edge, three of 13 from there to 0.7, and seven of nine at +1 within 0.6, but none of 13 deeper forms. With electrons kept at the defect, 39 levels moved by 0.05 eV (root mean square; 4% of that gap), and 81 formation energies by 0.06, but 20 others, in which more than five atoms move over 0.5 Å, by 0.18 (15%). At the same structures, 16 r²SCAN levels differed in VASP by 0.04 eV, and 40 formation energies by 0.07 (root mean squares; 3 and 5% of the gap). From each method's conduction edge, 29 levels lay on average 0.57 eV higher in r²SCAN than in the RPA with G₀W₀'s edge, and 0.40 higher in HSE06 (19 and 14% of G₀W₀'s gap). DD-PBE0's and HISS's differed from the RPA's by 2 and 5% of it (root mean squares), though their gaps are 17% wider. Those tests were made before the hydroxyl was searched at −1. With about twice the starts its energy stayed within 0.05 eV at 17 of 24 sites, fell at six, by up to 0.3 eV (about 25% of r²SCAN's gap), and rose at one, by 0.4. A site then also starts from the whole cell's other minima, which lowered about one in eight, by a median of 0.3 eV and up to 1.2. Others may be missed by as much. In cells eight times as large, 20 forms with two electrons trapped beside one H were relaxed again too. Five of the nine whose filled level lay over r²SCAN's conduction edge or within 0.3 eV of it gave them to the band, but none of 11 deeper ones. With their electrons kept, their levels moved by 0.05 eV (root mean square; 3% of r²SCAN's gap). With the hydroxyl, 13 r²SCAN levels differed in VASP by 0.02 eV (2% of the gap), and 11 lay on average 0.57 eV over the RPA's, HSE06's 0.36 over, DD-PBE0's 0.04 under and HISS's 0.06 over (19, 12, 1 and 2% of G₀W₀'s gap). The correction for images puts its whole charge at the H, which by a model of two point charges lowers its level by about 0.02 eV.", "lab_check": "We found no measured thermodynamic level or formation energy of this defect in an amorphous film, so those and their trends with composition are unchecked. r²SCAN and HSE06 make H a shallow donor in crystalline ZnO, In₂O₃ and β-Ga₂O₃, as H or muonium is observed to be, while DD-PBE0 and HISS put its (+1/−1) level 0.3 eV under β-Ga₂O₃'s conduction edge. In dense amorphous InGaZnO₄ each method makes the lowest H⁺ stabler than the lowest H⁻ up to the conduction edge, in all eight cells, and in HSE06 no neutral atom was stable at any of 58 sites, as measured carriers and muons imply. A hydroxyl beside two trapped electrons, which was searched after that check, is stabler than the cell's lowest H⁺ at the edge in one of them in DD-PBE0 and HISS, and in none in r²SCAN or HSE06. With no bar set, H⁻'s filled level there (at the 50 or so sites where it stood out from the valence band) was on average 27% shallower in HSE06 than a measured state that grows with H but may be OH's, and 3 to 6% deeper in HISS and DD-PBE0. Five of hydrogen's harmonic wavenumbers in crystalline ZnO and In₂O₃ were 5.3% from measured ones in r²SCAN (root mean square, with the stretches' anharmonicity taken out), which just misses our bar of 5%. HSE06's gap of amorphous InGaZnO₄ is 21% under measured ones, and DD-PBE0's and HISS's are 8 to 9% over.", "cell": {"atoms": "In12 Ga12 Zn48 O84", "side_Å": 12.51, "film's_density_g/cm³": 5.7}, "site": "cell 6, site 118, an O that was chosen at random, apart from its cell's others", "cell's_gap_eV": {"r²SCAN": 1.17, "HSE06": 2.35, "DD-PBE0": 3.26, "HISS": 3.24, "HSE06, relaxed": 2.42}, "calculated_static_permittivity_in_the_correction": 12.2, "charges": [{"charge": "+1", "starting_structures": "56, of which 9 went to another place or bonding", "hydrogen_is": "a hydroxyl", "hydrogen": [{"nearest_O_Å": 0.995, "next_O_Å": 1.67, "between_those_O_Å": 2.64, "nearest_O's_metals": "Zn at 2.03 Å (4 O), Zn at 2.12 Å (5 O), In at 2.14 Å (5 O)", "Bader_charge_e": 0.61}], "from_the_chosen_site_Å": 4.44, "film's_change": {"furthest_move": "O by 1.16 Å", "move_over_0.5_Å": "2 O", "bonds_broken": "1 Ga–O and 1 Zn–O"}, "atoms_within_3.5_Å_xyz": "H 0.00 0.00 0.00; O 0.42 -0.69 -0.59; O -1.06 0.98 0.84; Zn -1.30 -1.94 -0.60; Zn 0.67 1.63 1.68; Zn -1.84 1.26 -1.00; Zn 0.58 -0.11 -2.52; In 2.49 -0.95 -0.12; O -0.73 -2.36 1.28; O 2.41 0.58 1.34; O -2.53 -0.55 -1.12; O -0.38 1.59 -2.32; In -1.61 -0.36 2.40; O 1.06 2.87 0.25; O 0.19 0.34 3.24; Ga 0.80 2.80 -1.54; O 2.49 -0.45 -2.24; O 2.16 -2.09 1.78", "H's_wavenumbers_cm⁻¹": [3083, 1112, 977], "formation_energy_eV": {"r²SCAN": -1.11, "HSE06": -0.93, "DD-PBE0": -0.56, "HISS": -0.71, "HSE06, relaxed": -0.89}, "of_which_the_images'_correction_in_r²SCAN_eV": 0.11, "to_add_for_a_free_energy_eV": {"for its H, against 0.05 bar of H₂": {"100 °C": 0.44}}}, {"charge": "0", "searched_without": "any start from the hydroxyl beside trapped electrons, which with one electron may be a form too, and the lowest", "starting_structures": "2, of which 1 gave electrons to the conduction band", "hydrogen_is": "H on metal", "hydrogen": [{"nearest_O_Å": 2.413, "its_metals": "Zn at 1.72 Å (3 O), Zn at 1.76 Å (4 O)", "Bader_charge_e": -0.22}], "from_the_chosen_site_Å": 3.31, "film's_change": {"furthest_move": "O by 0.72 Å", "move_over_0.5_Å": "1 O and 1 Zn", "bonds_broken": "2 Zn–O"}, "formation_energy_eV": {"r²SCAN": 1.78, "HSE06": 2.23, "DD-PBE0": 2.27, "HISS": 2.42}}, {"charge": "−1", "searched_as": "H⁻ on metal", "starting_structures": "45, of which 6 went to another place or bonding and 11 gave electrons to the conduction band", "hydrogen_is": "H on metal", "hydrogen": [{"nearest_O_Å": 2.632, "its_metals": "Zn at 1.64 Å (3 O), Zn at 1.67 Å (4 O)", "Bader_charge_e": -0.42}], "from_the_chosen_site_Å": 3.24, "film's_change": {"furthest_move": "O by 1.21 Å", "move_over_0.5_Å": "2 O, 2 Zn and 1 In", "bonds_broken": "1 In–O and 4 Zn–O", "bonds_made": "1 In–O and 2 Zn–O"}, "atoms_within_3.5_Å_xyz": "H 0.00 0.00 0.00; Zn 0.62 1.29 -0.80; Zn -1.54 -0.63 -0.12; O -1.41 -1.08 1.94; O -1.24 -0.85 -2.33; O 1.74 -1.79 -1.34; O 2.27 1.83 0.13; Ga 0.11 -2.07 -2.18; O 1.07 0.91 -2.71; O -0.53 2.87 -1.00; O 1.14 0.65 2.82; O -3.06 0.57 -0.22; Ga 0.06 -0.81 3.02", "H's_wavenumbers_cm⁻¹": [1659, 1003, 544], "highest_filled_Kohn–Sham_level_with_over_8%_on_H,_where_near_or_over_the_valence_edge_eV": {"r²SCAN": -1.18, "HSE06": -2.26, "DD-PBE0": -3.16, "HISS": -3.09, "HSE06, relaxed": -2.34}, "formation_energy_eV": {"r²SCAN": 0.87, "HSE06": 0.71, "DD-PBE0": 0.31, "HISS": 0.29, "HSE06, relaxed": 0.67}, "of_which_the_images'_correction_in_r²SCAN_eV": 0.07, "to_add_for_a_free_energy_eV": {"for its H, against 0.05 bar of H₂": {"100 °C": 0.31}}}, {"charge": "−1", "searched_as": "a hydroxyl beside two trapped electrons", "starting_structures": "99, of which 54 gave electrons to the conduction band, 3 trapped their charge elsewhere in the film and 17 went to another place or bonding", "hydrogen_is": "a hydroxyl", "hydrogen": [{"nearest_O_Å": 0.988, "next_O_Å": 1.7, "between_those_O_Å": 2.66, "nearest_O's_metals": "Zn at 2.04 Å (4 O), Ga at 2.07 Å (5 O), Zn at 2.31 Å (4 O)", "Bader_charge_e": 0.61}], "trapped_electrons": {"of_the_highest_filled_level": "Ga with 3 O has 24% (and gains 0.76 e), Zn with 4 O has 16% (and gains 0.32 e)", "closest_of_those_metals": "Ga–Zn at 2.52 Å, against 3.10 in the perfect film"}, "from_the_chosen_site_Å": 3.47, "film's_change": {"furthest_move": "O by 2.31 Å", "move_over_0.5_Å": "1 O and 1 Ga", "bonds_broken": "1 In–O and 1 Ga–O", "bonds_made": "2 In–O and 1 Ga–O"}, "atoms_within_3.5_Å_xyz": "H 0.00 0.00 0.00; O -0.54 0.65 0.51; O 0.60 -0.93 -1.29; Zn -0.47 2.20 -0.83; Ga -1.21 -1.06 -1.99; Zn -2.64 -0.02 -0.19; Ga -1.02 0.30 2.49; Zn 1.58 -2.28 -0.34; O 1.23 2.77 0.04; O -0.36 -1.46 2.75; O -0.40 1.74 -2.76; O -2.77 0.32 1.82; In 2.00 1.89 2.01; O 0.16 1.65 2.99; In 1.37 -0.22 -3.20", "H's_wavenumbers_cm⁻¹": [3224, 1091, 895], "trapped_electrons'_Kohn–Sham_level_eV": {"r²SCAN": -0.19, "HSE06": -0.78, "DD-PBE0": -1.59, "HISS": -1.25}, "formation_energy_eV": {"r²SCAN": 1.03, "HSE06": 0.91, "DD-PBE0": 0.56, "HISS": 0.83}, "of_which_the_images'_correction_in_r²SCAN_eV": 0.1, "to_add_for_a_free_energy_eV": {"for its H, against 0.05 bar of H₂": {"100 °C": 0.44}}, "relaxed_at_+1,_in_r²SCAN_at_the_lower_cutoff": {"over_the_form_given_at_+1_eV": 0.85, "film's_furthest_atom_from_its_first_place_Å": 0.67}}], "level_(+1/−1)_from_the_conduction_edge_eV": {"r²SCAN": 0.99, "HSE06": 0.82, "DD-PBE0": 0.44, "HISS": 0.5, "HSE06, relaxed": 0.78}, "that_level_with_each_form_at_−1_eV": {"searched as H⁻ on metal": {"r²SCAN": 0.99, "HSE06": 0.82, "DD-PBE0": 0.44, "HISS": 0.5, "HSE06, relaxed": 0.78}, "searched as a hydroxyl beside two trapped electrons": {"r²SCAN": 1.07, "HSE06": 0.92, "DD-PBE0": 0.56, "HISS": 0.77}}, "stable_charge_at_the_conduction_edge,_before_any_hop": {"r²SCAN": "+1", "HSE06": "+1", "DD-PBE0": "+1", "HISS": "+1", "HSE06, relaxed": "+1"}, "those_methods_agree_on_it": true, "notes": ["At charge +1, it settled outside the places or the bonding that were searched, and the values are for where it went.", "At charge +1, the film doesn't go back once the defect is undone, but in r²SCAN stays 0.06 eV over where it began.", "At charge 0, in relaxed HSE06, the electrons lie in the conduction band, so there is no value.", "At charge 0, the program warns of gap_may_close in relaxed HSE06.", "At charge 0, relaxing in HSE06 led to another structure, with a move of 2.0 Å, so that has no value.", "In the second form at −1, in r²SCAN, the highest filled level lies over the conduction edge or within 0.3 eV of it, so in a larger cell the band may take its electrons.", "In the second form at −1, relaxing in HSE06 led to another structure, with a move of 0.9 Å, so that has no value.", "In the second form at −1, a start whose charge was trapped further off, and so doesn't count as this defect's, lay 0.3 eV lower in the search.", "In the second form at −1, the film doesn't go back once the defect is undone, but in r²SCAN stays 1.02 eV over where it began."], "note_on_the_runs": "A run of rough relaxations has up to four, with the time of all and the steps of the longest.", "run_times": ["rough r²SCAN relaxations of a search, in our DFT code, 31 runs (156 to 157 atoms): 79 to 549 s each on 8 vCPUs (AMD EPYC, Intel Xeon).", "relaxations with a learned potential, and not DFT, 2 runs (157 atoms): 6 s each on one shared H100.", "r²SCAN relaxation and single point, in our DFT code, 6 runs (156 to 157 atoms): 210 to 902 s each on 8 vCPUs (AMD EPYC, AMD EPYC 9755, Intel Xeon).", "single points in HSE06, DD-PBE0, HISS, with the search for lower states, in our DFT code, 4 runs (156 to 157 atoms): 36 to 151 s each on one H200.", "HSE06 relaxation and single point, in our DFT code, 4 runs (156 to 157 atoms): 19 to 77 s each on one H200.", "r²SCAN force constants by finite differences, in our DFT code, 3 runs (157 atoms): 227 to 907 s each on 8 vCPUs (AMD EPYC, Intel Xeon).", "rough r²SCAN relaxations of a search, in our DFT code, 29 runs (156 to 157 atoms): 70 to 2,258 s each on 4 vCPUs (AMD EPYC, Intel Xeon).", "the molecule H₂ in each method, in our DFT code (2 atoms): 51 s on one H200.", "single points in HSE06, DD-PBE0, HISS, with the search for lower states, in our DFT code (157 atoms): 41 s on one H100.", "HSE06 relaxation and single point, in our DFT code (157 atoms): 31 s on one H100.", "r²SCAN relaxation and single point, in our DFT code (156 atoms): 14 s on one H200.", "single points in r²SCAN, HSE06, DD-PBE0, HISS, with the search for lower states, in our DFT code (156 atoms): 92 s on one H200.", "single points in HSE06, with the search for lower states, in our DFT code (156 atoms): 33 s on one H200."]}